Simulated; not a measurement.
{"formula": "RbK3O2", "space_group": "P-4m2", "property": "orbital make-up of the electronic states", "method": {"name": "r²SCAN, with Löwdin's projections of the states", "program": "our DFT code", "known_error": "In our tests on 61 crystals, our DFT code and VASP agreed within 0.05 eV on a centre and 1 point on a share nine times in ten, but another choice of orbitals often changes a share by 10 to 60% of itself, and typically moves a centre by 0.1 eV, or by 0.3 for an early metal's d and 0.7 for a metal's p."}, "notes": ["Our DFT code projects the states on free atoms' orbitals, made orthogonal by Löwdin's method, and our own script averages over energy, so counts and shares are approximate.", "A shell's centre is the mean energy of the middle 80% of its filled states, over all its element's atoms, and its marks are the means around their 10% and 90% points. Its count includes its share of the bonds, so a formally empty shell has one too.", "What a shell has below the lowest energy that is counted, as in the 2s bands of N, O and F, is left out, so its count can be short.", "Energies are from the valence-band top, and states are counted down to −12 eV, or −17 for Rb 4p and K 3p. A shell may have gaps between its marks, so its centre is a mean and needn't be a level. Weight in a distant band can pull a mark far out, and the centre too.", "The shares of the highest filled and the lowest empty state are means over any states that are degenerate with them. Those within 0.3 eV can differ, since a flatter band nearby can outweigh that state.", "These states are calculated without spin–orbit coupling, which would split Rb 4p.", "The remaining notes are on the crystal's structure and ground state.", "The gap in r²SCAN is typically 20 to 30% too narrow, by our tests."], "caution": "Some of these results are doubtful; see the notes after them.", "values": {"filled_shells": {"Rb 4p": {"electrons_per_atom": 6.0, "centre_eV": -10.82, "lower_mark_eV": -11.0, "upper_mark_eV": -10.7}, "K 3p": {"electrons_per_atom": 6.0, "centre_eV": -13.66, "lower_mark_eV": -14.1, "upper_mark_eV": -13.2}, "O 2p": {"electrons_per_atom": 5.4, "centre_eV": -0.38, "lower_mark_eV": -0.7, "upper_mark_eV": -0.2}}, "shares_within_0.3_eV_of_the_valence_band_top_percent": {"O 2p": 93, "the rest": 7}, "shares_within_0.3_eV_of_the_conduction_band_bottom_percent": {"O 2p": 4, "the rest": 96}, "shares_of_the_highest_filled_state_percent": {"O 2p": 95, "the rest": 5}, "shares_of_the_lowest_empty_state_percent": {"the rest": 100}}, "structure": {"cell": {"a": 4.574, "c": 6.468}, "sites": [["Rb", "1a", 0, 0, 0], ["K", "1b", 0.5, 0.5, 0], ["K", "1c", 0.5, 0.5, 0.5], ["K", "1d", 0, 0, 0.5], ["O", "2g", 0, 0.5, 0.257]], "relaxed_in": "r²SCAN", "starting_structure": "a calculated one from the Open Quantum Materials Database"}, "ground_state": {"method": "r²SCAN", "program": "our DFT code", "energy_above_hull_meV_per_atom": 9, "magnetic_order": "none"}, "notes_on_the_results": {"notes": ["The highest energy at which Rb 4p holds most of the states is −10.61 eV, and the next band begins 9.70 eV above that. The highest energy at which K 3p holds most of the states is −13.01 eV, and the next band begins 2.05 eV above that.", "The rest of the states lies in shells that aren't named, such as most elements' outer s, or in no orbital, as between the atoms. At the conduction-band bottom it is so large that the named shells are a poor description. Most metals' empty p shells aren't projected on, so their neighbours' counts and shares take in part of that weight."]}, "run_times": {"this_property": ["Our DFT code, r²SCAN single point with density of states (6 atoms, 144 k-points, 1,296-point k-mesh for the density of states): 16 s on 4 vCPUs (AMD EPYC)."]}}